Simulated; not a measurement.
{"formula": "C13H32Br2N2O2", "space_group": "P1", "property": "band gap", "method": {"name": "HSE06, without phonons or spin–orbit coupling, but for the values that name the coupling", "program": "dft", "known_error": "In our tests on crystals of molecules or rare-gas atoms, HSE06's gap was 2 to 4.6 eV narrower than our G₀W₀'s and 3.8 narrower than one measured band gap, though 0.3 above one edge of absorption."}, "notes": ["The change that spin–orbit coupling makes to the gap is from HSE06 made self-consistent with it.", "Coordinates of k are in the reciprocal axes of the conventional cell."], "values": {"band_gap_eV": 6.17, "gap_type": "indirect, but nearly direct", "valence_top_at": "zone-boundary point k = (0.5, 0, 0)", "conduction_bottom_at": "Γ", "least_direct_gap_eV": 6.19, "least_direct_gap_at": "Γ", "band_gap_with_spin_orbit_eV": 6.03, "gap_type_with_spin_orbit": "indirect", "valence_top_with_spin_orbit_at": "near k = (0.12, 0.13, 0.21)", "least_direct_gap_with_spin_orbit_eV": 6.06}, "structure": {"cell": {"a": 6.812, "b": 6.835, "c": 10.617, "alpha": 103.57, "beta": 93.48, "gamma": 111.69}, "sites": [["C", "1a", 0, 0, 0], ["C", "1a", 0.0091, 0.0575, 0.8698], ["C", "1a", 0.0711, 0.7499, 0.2491], ["C", "1a", 0.1502, 0.6167, 0.1408], ["C", "1a", 0.2042, 0.44, 0.3712], ["C", "1a", 0.2268, 0.8111, 0.3752], ["C", "1a", 0.3586, 0.6242, 0.2062], ["C", "1a", 0.5492, 0.8011, 0.578], ["C", "1a", 0.5579, 0.7519, 0.4321], ["C", "1a", 0.6646, 0.0975, 0.8518], ["C", "1a", 0.6876, 0.741, 0.8366], ["C", "1a", 0.7749, 0.9179, 0.6544], ["C", "1a", 0.7914, 0.7935, 0.9781], ["H", "1a", 0.0712, 0.2318, 0.8763], ["H", "1a", 0.0298, 0.4494, 0.1042], ["H", "1a", 0.0499, 0.3734, 0.307], ["H", "1a", 0.0728, 0.8992, 0.2283], ["H", "1a", 0.0966, 0.9803, 0.8078], ["H", "1a", 0.1435, 0.9739, 0.027], ["H", "1a", 0.1542, 0.7994, 0.4631], ["H", "1a", 0.1794, 0.6842, 0.057], ["H", "1a", 0.1789, 0.4658, 0.4731], ["H", "1a", 0.2503, 0.2899, 0.6762], ["H", "1a", 0.2884, 0.3313, 0.3476], ["H", "1a", 0.3516, 0.9746, 0.3932], ["H", "1a", 0.3942, 0.4794, 0.1717], ["H", "1a", 0.4279, 0.2441, 0.6065], ["H", "1a", 0.458, 0.9026, 0.6032], ["H", "1a", 0.469, 0.6489, 0.6036], ["H", "1a", 0.4923, 0.771, 0.202], ["H", "1a", 0.4959, 0.014, 0.8092], ["H", "1a", 0.5137, 0.683, 0.8215], ["H", "1a", 0.6301, 0.6333, 0.4017], ["H", "1a", 0.6462, 0.9011, 0.4045], ["H", "1a", 0.6819, 0.1292, 0.9583], ["H", "1a", 0.6666, 0.31, 0.4366], ["H", "1a", 0.6874, 0.828, 0.0464], ["H", "1a", 0.7372, 0.6265, 0.7705], ["H", "1a", 0.7368, 0.2496, 0.8245], ["H", "1a", 0.8005, 0.4024, 0.5798], ["H", "1a", 0.8211, 0.6536, 0.9926], ["H", "1a", 0.8563, 0.0795, 0.6395], ["H", "1a", 0.8708, 0.8217, 0.6275], ["H", "1a", 0.9079, 0.6502, 0.2577], ["H", "1a", 0.9946, 0.1317, 0.0791], ["O", "1a", 0.3052, 0.1769, 0.6475], ["O", "1a", 0.6568, 0.3508, 0.5301], ["N", "1a", 0.339, 0.6548, 0.35], ["N", "1a", 0.7793, 0.9543, 0.8], ["Br", "1a", 0.0979, 0.5517, 0.7388], ["Br", "1a", 0.6107, 0.205, 0.2136]], "relaxed_in": "r²SCAN+rVV10", "starting_structure": "a measured one from the Crystallography Open Database"}, "ground_state": {"method": "r²SCAN+rVV10", "program": "dft", "energy_above_hull_meV_per_atom": 102, "band_gap_eV": 5.32, "magnetic_order": "none"}, "notes_on_the_results": {"notes": ["The remaining notes are on the crystal's structure and ground state.", "Its volume ends 6% smaller than in the measured structure from which it began. The calculation leaves out thermal and zero-point expansion."]}, "run_times": {"this_property": ["HSE06 single point with band energies, 2 runs (51 atoms, bands at 6 k-points): 47 s (12 k-points) and 56 s (18 k-points) on 16 vCPUs (Intel Xeon).", "r²SCAN+SOC single point with band energies (51 atoms, 18 k-points, with a search for the band edges over many further k-points): 33 s on 16 vCPUs (Intel Xeon).", "HSE06+SOC single point with band energies (51 atoms, 12 k-points, bands at 1 k-point): 1.9 min on 32 vCPUs (Intel Xeon).", "r²SCAN single point, 2 runs (51 atoms): 11 s (24 k-points) and 27 s (90 k-points) on 16 vCPUs (Intel Xeon).", "r²SCAN single point with band energies, 2 runs (51 atoms, 24 k-points): 18 s (bands at 14 k-points) and 41 s (bands at 105 k-points) on 16 vCPUs (Intel Xeon).", "Together these used 2.1 vCPU-hours."]}}